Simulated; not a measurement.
{"formula": "Mn2ScO5", "space_group": "Pbam", "property": "altermagnetism and spin splitting", "method": {"name": "r²SCAN+U (U = 1.7 eV on Mn)", "program": "dft", "known_error": "Its classing of a given order agreed with a second analysis for all 137 antiferromagnets in our tests, and r²SCAN overstated the largest splitting by 40% in the one metal that we set against photoemission (Yang et al., arXiv:2405.12575)."}, "notes": ["The remaining notes are on the crystal's structure and ground state.", "In our tests on oxides, the gap in r²SCAN with a U missed measured ones by 0.5 eV on average, and was about as often too wide as too narrow.", "r²SCAN+U can choose the wrong magnetic order, or give one to a crystal that really has none."], "caution": "The crystal's structure or ground state is in some doubt; see the notes after the results.", "values": {"is_altermagnet": true, "largest_spin_moment_within_a_sphere_μB": 3.28, "wave_type": "d", "mean_splitting_in_the_top_1_eV_of_filled_states_eV": 0.031, "mean_splitting_in_the_bottom_1_eV_of_empty_states_eV": 0.015, "largest_splitting_in_those_filled_states_eV": 0.112, "is_clearly_below_other_sorts_of_order": true, "best_other_order_less_best_altermagnet_meV_per_magnetic_atom": 1.4}, "structure": {"cell": {"a": 7.17, "b": 8.123, "c": 5.606}, "sites": [["Mn", "4e", 0, 0, 0.2471], ["Mn", "4g", 0.0916, 0.3443, 0], ["Sc", "4h", 0.1459, 0.6604, 0.5], ["O", "4f", 0, 0.5, 0.2385], ["O", "4g", 0.1381, 0.9094, 0], ["O", "4h", 0.1585, 0.9273, 0.5], ["O", "8i", 0.1332, 0.1987, 0.2601]], "relaxed_in": "r²SCAN+U (U = 1.7 eV on Mn)", "starting_structure": "a calculated one from the Materials Project"}, "ground_state": {"method": "r²SCAN+U", "program": "dft", "energy_above_hull_meV_per_atom": 8, "magnetic_order": "antiferromagnetic"}, "notes_on_the_results": {"notes": ["In the calculated order, spins are parallel out to 3.19 Å, and opposed in all of the Mn1–Mn2 pairs at 3.48 Å and in all of the Mn2–Mn2 pairs at 3.90 Å. An element's sites are numbered as they come in the structure. The real crystal's pattern can be another.", "It is an altermagnet, of d-wave type. No translation or inversion takes one spin's atoms to the other's, but a twofold screw rotation does. So the two spins' bands are split, with a sign that changes across two surfaces through Γ. Of the orders that were searched, the best that isn't an altermagnet lies 1.4 meV per Mn higher. That compares the best order of each sort on the structure and k-points of the search's rougher runs, and so leaves out what each gains by relaxing. An order that alternates from cell to cell is no altermagnet. For each of the 7 distinct ways to double the cell, the one that is most like this order was also run, with no atom moved from this order's own relaxed structure. The lowest of those, which alternates across the (001) planes, lies 1.5 meV per Mn higher. The energy that is given for the best other order counts the lowest of the doubled cells too.", "The splittings leave out spin–orbit coupling, and are between each band and the same band of the other spin at its k-point. A mean splitting is over a mesh of 251 k-points that is skewed to keep off the planes where symmetry allows no splitting. The largest splitting found in the top 1 eV of the filled states is 0.11 eV, between −0.24 and −0.12 eV from the valence top, at a point near k = (0.25, 0.25, 0). Bands are paired in order of energy, which understates a splitting where they cross. Here k is in the reciprocal axes of the conventional cell.", "The remaining notes are on the crystal's structure and ground state.", "Learned potentials relaxed some other structures of this formula and put them higher, and DFT didn't calculate them, so one may still be lower."]}, "run_times": {"this_property": ["r²SCAN+U single point with band energies (32 atoms, 120 k-points, bands at 125 k-points, spin-polarised): 63 s on 16 vCPUs (AMD EPYC).", "r²SCAN+U single point, 8 runs (spin-polarised): from 14 s (32 atoms, 64 k-points) to 78 s (64 atoms, 32 k-points) on 16 vCPUs (AMD EPYC), summing to 6.4 min.", "Together these used 2.0 vCPU-hours."]}}